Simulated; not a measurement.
{"formula": "Tl2SiS3", "space_group": "P-1", "property": "point defect", "of": {"defect": "interstitial H"}, "method": {"name": "HSE06 supercell at one k-point, with the atoms held where r²SCAN+rVV10 left them after a search in PBEsol, and corrected for its size", "program": "VASP 6.6.1, with our DFT code for the band gap and the permittivities, and pydefect 0.10.1 for the correction", "known_error": "Hydrogen's levels were 0.09 eV from measured ones on average in eight semiconductors."}, "notes": ["Charges from +1 to −1 were calculated, in a supercell of 48 atoms whose images lie 10.7 Å apart. There, at one mean-value k-point, away from Γ, VASP relaxed twelve defect structures with PBEsol, and then, with r²SCAN+rVV10, the best at each charge that the defect held. A relaxation stops, often at its first step in the second functional, once it is predicted to gain under 4 meV more in the first or 8 meV in the second, and that gain is counted. One that runs out of steps may have up to 50 meV left. The size correction (after Kumagai and Oba) uses a static permittivity of 12 to 22 by axis.", "Only its likeliest places were calculated, so a lower one may have been missed. Only the nearest neighbours are listed, so longer bonds may be left out.", "In such a compound of Tl, HSE06's gap may be too wide as well as too narrow, and the levels' depths err with it.", "The remaining notes are on the crystal's structure and ground state.", "The gap in r²SCAN+rVV10 is typically 20 to 30% too narrow, by our tests.", "With spin–orbit coupling a gap in r²SCAN+rVV10 is usually too narrow, so it needn't be nearer the real one than the gap without."], "caution": "The crystal's structure or ground state is in some doubt; see the notes after the results.", "values": {"host_band_gap_eV": 2.64, "stable_charges": [1, -1], "transition_levels": [{"charges": "+1/-1", "above_valence_band_eV": 1.5, "below_conduction_band_eV": 1.14}]}, "structure": {"cell": {"a": 6.549, "b": 6.681, "c": 8.328, "alpha": 68.2, "beta": 90.86, "gamma": 68.52}, "sites": [["Tl", "2i", 0.0592, 0.1115, 0.1713], ["Tl", "2i", 0.3112, 0.2574, 0.6098], ["Si", "2i", 0.4538, 0.4318, 0.1789], ["S", "2i", 0.1277, 0.5076, 0.2269], ["S", "2i", 0.2996, 0.7474, 0.5977], ["S", "2i", 0.479, 0.7511, 0.9962]], "relaxed_in": "r²SCAN+rVV10", "starting_structure": "a calculated one from the Materials Project"}, "ground_state": {"method": "r²SCAN+rVV10", "program": "our DFT code", "energy_above_hull_meV_per_atom": 0, "magnetic_order": "none"}, "notes_on_the_results": {"notes": ["VASP then ran HSE06 on three of the defect's structures and on the perfect cell, with the atoms held. Those are the states that were stable in r²SCAN or might become so, and the hybrid hasn't tested any other charge. The valence-band top is the perfect cell's highest level, moved by r²SCAN's step from its k-point to the true top, and the gap of 2.6 eV is HSE06's by our DFT code. These values leave out spin–orbit coupling, which narrows the ground state's gap by 0.13 eV.", "As the Fermi level rises through the gap, the defect's charge goes from +1 to −1. (+1/−1) lies 1.50 eV above the valence-band top and 1.14 eV below the conduction-band bottom. It takes more than one electron at once (negative U), and there the charge 0 lies 1.11 eV higher by a hydrogen-like estimate.", "Counting from the valence-band top, the study from r²SCAN+rVV10's energies, in the same gap, has (+1/−1) at 1.36 eV.", "At a charge of +1, it has 1 S at 1.38 Å. At a charge of −1, it has 1 Si at 1.47 Å, and one Si atom has moved 1.0 Å towards it.", "The remaining notes are on the crystal's structure and ground state.", "Learned potentials relaxed some other structures of this formula and put them higher, and DFT didn't calculate them, so one may still be lower."]}, "run_times": {"this_property": ["Our DFT code, r²SCAN single point (12 atoms, 36 k-points): 9 s on 4 vCPUs (AMD EPYC).", "Our DFT code, r²SCAN single point (12 atoms, 120 k-points): 8 s on 16 vCPUs (AMD EPYC).", "Our DFT code, r²SCAN single point with band energies, 2 runs (12 atoms, 36 k-points): 6 s (bands at 53 k-points) and 10 s (bands at 102 k-points) on 16 vCPUs (AMD EPYC).", "Our DFT code, r²SCAN single point with band energies, 2 runs (12 atoms, 36 k-points): 12 s (bands at 15 k-points) and 16 s (bands at 30 k-points) on 4 vCPUs (AMD EPYC).", "Our DFT code, HSE06 single point with band energies (12 atoms, 36 k-points, bands at 4 k-points): 2.4 min on 16 vCPUs (AMD EPYC).", "Our DFT code, r²SCAN single point with band energies (12 atoms, 60 k-points, bands at 4 k-points): 11 s on 4 vCPUs (AMD EPYC).", "Our DFT code, r²SCAN DFPT Γ-point phonons, permittivity and Born charges with their ground state (12 atoms, 48 k-points, further k-points of its own for the field's response): 44 s on 16 vCPUs (AMD EPYC).", "Our DFT code, r²SCAN DFPT Γ-point phonons with their ground state (12 atoms, 210 k-points): 83 s on 16 vCPUs (AMD EPYC).", "pydefect, finite-size charge corrections, 14 runs: 2 to 3 s each on 4 vCPUs (AMD EPYC), summing to 33 s.", "Its runs, timed or not, include those on the perfect crystal, and the semilocal search for the defect's structures."]}}